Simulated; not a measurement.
{"formula": "SrZrPd2", "space_group": "P4/mmm", "property": "electric field gradients and quadrupole couplings", "method": {"name": "r²SCAN", "program": "our DFT code", "known_error": "In our tests on 74 crystals, 83 quadrupole couplings of various elements lay typically 10% from the measured ones, and within 25% four times in five, though small ones can be far off."}, "notes": ["The gradients are for atoms at rest. Vzz is the tensor's principal value of largest size. A coupling is the size of eQVzz/h, for the isotope's tabulated quadrupole moment Q (Stone, IAEA, INDC(NDS)-0833, 2021).", "The gradient at Pd is what is left of large parts that cancel. In our repeats of gradients over 0.3 × 10²¹ V/m² that passed our other checks, our DFT code's and VASP's sizes differed by over a quarter at 3 of 36 sites of Pd and 12 of 55 of Pt."], "caution": "Some of these results are doubtful; see the notes after them.", "structure": {"cell": {"a": 3.445, "c": 7.445}, "sites": [["Sr", "1a", 0, 0, 0], ["Zr", "1b", 0, 0, 0.5], ["Pd", "2h", 0.5, 0.5, 0.3087]], "relaxed_in": "r²SCAN", "starting_structure": "a calculated one from the Alexandria database"}, "values": {"sites": {"Sr": {"Vzz_1e21_V_per_m2": -9.36, "asymmetry": 0.0, "isotope": "87Sr", "quadrupole_coupling_size_MHz": 69.0, "highest_NQR_line_MHz": 11.5}, "Zr": {"Vzz_1e21_V_per_m2": 6.13, "asymmetry": 0.0, "isotope": "91Zr", "quadrupole_coupling_size_MHz": 26.1, "highest_NQR_line_MHz": 7.83}, "Pd": {"Vzz_1e21_V_per_m2": -6.64, "asymmetry": 0.0, "Vzz_axis": "along c (towards a neighbouring Pd)", "isotope": "105Pd", "quadrupole_coupling_size_MHz": 106, "highest_NQR_line_MHz": 31.8}}}, "ground_state": {"method": "r²SCAN", "program": "our DFT code", "energy_above_hull_meV_per_atom": 40, "magnetic_order": "none"}, "notes_on_the_results": {"notes": ["By Löwdin's projections, Pd's d orbitals hold 9.28 electrons, and dxy + dx²−y² − (dxz + dyz)/2 − dz² is −0.03, with z along the axis of Vzz. These counts move charge from anions to cations, so they compare only between sites with like neighbours, and to about 0.03 electron. A positive imbalance makes Vzz more positive, but uneven p orbitals, which aren't counted, often outweigh it.", "At Sr and Zr, a coarser mesh of k-points may change the gradient by up to a quarter, or by 0.04 × 10²¹ V/m² where it is small."]}, "run_times": {"this_property": ["Our DFT code, r²SCAN single point with electric field gradients (4 atoms, 11,264 k-points): 29 s on 16 vCPUs (Intel Xeon).", "Our DFT code, r²SCAN single point with electric field gradients (4 atoms, 4,536 k-points): 46 s on 4 vCPUs (Intel Xeon).", "Our DFT code, r²SCAN single point (4 atoms, 2,352 k-points): 47 s on 4 vCPUs (Intel Xeon).", "Together these used 14 vCPU-minutes."]}}